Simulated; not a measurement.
{"formula": "La4Sn2C", "space_group": "I4/mmm", "property": "relaxed structure and formation energy", "method": {"name": "r²SCAN", "program": "dft", "known_error": "On alloys and other crystals with few anions or none in our tests, it missed measured formation enthalpies by 0.05 eV per atom and volumes by 1.5% on average. Its competing phases and elements may have used any of our builds. Put on one zero, their energies agreed within 0.13 meV per atom in nine of ten, but about one magnetic run in fifty ended in another state."}, "notes": ["A learned potential took the relaxation's first steps, and DFT finished it. No distortion of lower symmetry was looked for, except any that an order of spins or orbitals brings, so the crystal may be unstable against one.", "The values with spin–orbit coupling rest on a further run, with no atom moved. All the others leave it out.", "The hull is built from a list of measured and predicted phases of these elements, in the same method. Most of those were relaxed by a learned potential and then loosely by DFT, which in a few left the potential's cell as it was.", "The states at the Fermi level are averaged over about 0.1 eV.", "A label such as La1 counts that element's sites, in the structure's order.", "Our list of phases has no other structure of this formula, so none was compared.", "r²SCAN puts grey tin, the reference for Sn, about 0.1 eV per atom too far below white tin, the metal (against the real difference in Mehl et al., arXiv:2010.07168). So a metal's formation energy can be about 0.1 eV too high for each Sn atom, as our fit to measured intermetallics also finds, with a wide scatter. That changes its energy above the hull only where elemental Sn is a competing phase."], "structure": {"cell": {"a": 5.116, "c": 16.966}, "sites": [["La", "4c", 0, 0.5, 0], ["La", "4e", 0, 0, 0.1643], ["Sn", "4e", 0, 0, 0.361], ["C", "2a", 0, 0, 0]], "relaxed_in": "r²SCAN", "before_relaxation": {"source": "a calculated one from the Alexandria database", "space_group": "I4/mmm", "cell": {"a": 5.11, "c": 16.943}, "sites": [["La", "4c", 0, 0.5, 0], ["La", "4e", 0, 0, 0.1638], ["Sn", "4e", 0, 0, 0.3609], ["C", "2a", 0, 0, 0]]}}, "values": {"formation_energy_eV_per_atom": -0.688, "energy_above_hull_meV_per_atom": 45, "cohesive_energy_eV_per_atom": 4.95, "band_gap_eV": 0.0, "states_at_fermi_level_per_eV_per_atom": 0.12, "unenhanced_sommerfeld_coefficient_mJ_per_K2_per_mol_of_atoms": 0.29, "density_g_per_cm3": 6.02, "volume_Å3_per_atom": 31.72, "magnetic_order": "none", "formation_energy_with_spin_orbit_eV_per_atom": -0.692, "band_gap_with_spin_orbit_eV": 0.0, "states_at_fermi_level_with_spin_orbit_per_eV_per_atom": 0.13, "dimensions_of_bonding": 3, "is_polar": false, "nearest_neighbours_Å": {"La–C": 2.56, "La–Sn": 3.34}, "neighbours": {"La1": "2 C at 2.56 Å (180° apart), 4 Sn at 3.48 Å and 8 La (4 at 3.62 and 4 at 3.78 Å)", "La2": "1 C at 2.79 Å, 5 Sn (1 at 3.34 and 4 at 3.64 Å) and 4 La at 3.78 Å", "Sn": "9 La (1 at 3.34, 4 at 3.48 and 4 at 3.64 Å)", "C": "6 La (4 at 2.56 and 2 at 2.79 Å) [CLa₆ octahedron]"}, "lowest_mixture_of_other_formulas": [{"formula": "La3SnC", "space_group": "Pm-3m", "share_of_atoms": 0.497, "formation_energy_eV_per_atom": -0.616, "structure_is_from": "the Materials Project"}, {"formula": "La4Sn3", "space_group": "I-43d", "share_of_atoms": 0.435, "formation_energy_eV_per_atom": -0.931, "structure_is_by_analogy": true}, {"formula": "La4C7", "space_group": "P2_1/c", "share_of_atoms": 0.068, "formation_energy_eV_per_atom": -0.325, "structure_is_by_analogy": true}], "energy_above_that_mixture_meV_per_atom": 45}, "notes_on_the_results": {"notes": ["The formation energy is relative to double hcp La, grey Sn and graphite.", "No lower state came from starting with parallel spins.", "It has no gap, as the valence and conduction bands overlap, by at least 0.27 eV.", "With spin–orbit coupling it has no gap, as the valence and conduction bands overlap by at least 0.21 eV. Without it there is none, as they overlap by at least 0.27 eV. The two overlaps come from different k-points, so a change in them needn't all be the coupling's."]}, "run_times": {"relaxation_and_ground_state": ["The learned potential PET-MAD, first guess at the structure, which DFT may not use (7 atoms): 14 s on 4 vCPUs (AMD EPYC).", "r²SCAN single point, 5 runs (7 atoms): from 7 s (147 k-points, light settings) to 17 s (392 k-points) on 4 vCPUs (AMD EPYC), summing to 63 s.", "r²SCAN relaxation (7 atoms, 243 k-points, 5 steps): 17 s on 4 vCPUs (AMD EPYC).", "r²SCAN single point with band energies, 3 runs (7 atoms, 243 k-points): from 12 s (bands at 12 k-points) to 20 s (bands at 111 k-points) on 4 vCPUs (AMD EPYC), summing to 47 s.", "r²SCAN single point with band energies (7 atoms, 243 k-points, bands at 314 k-points): 10 s on 16 vCPUs (AMD EPYC).", "r²SCAN single point with density of states (7 atoms, 147 k-points, 1,176-point k-mesh for the density of states): 21 s on 4 vCPUs (AMD EPYC).", "r²SCAN+SOC single point with density of states (7 atoms, 147 k-points, 1,176-point k-mesh for the density of states): 33 s on 16 vCPUs (AMD EPYC).", "r²SCAN+SOC single point with band energies (7 atoms, 147 k-points, bands at 11 k-points): 10 s on 16 vCPUs (AMD EPYC).", "Together these used 25 vCPU-minutes."]}}